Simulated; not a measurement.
{"material": "A free film of antipolar orthorhombic (Pbca) ZrO2 with (001) faces, 6 layers of cations thick, at its crystal's own lattice, bare, doped with 1 × (1 Ge for Zr) in the cell", "series": ["A free film of ZrO2, 6 layers of cations thick, with 4 in each, at its crystal's own lattice, doped with 1 × (1 Ge for Zr) in the cell. What changes is the phase and its face.", "A free film of a compound in the phase antipolar orthorhombic (Pbca) with (001) faces, 6 layers of cations thick, at its crystal's own lattice, bare, doped with 1 × (1 Ge for the host's cation) in the cell. What changes is the compound.", "A free film of antipolar orthorhombic (Pbca) ZrO2 with (001) faces, 6 layers of cations thick, at its crystal's own lattice, bare, doped with 1 × (a dopant's neutral group) in the cell. What changes is the dopant."], "method": "Plane-wave PAW DFT in VASP 6.6.1, with static nuclei and a 600 eV cutoff, on a neutral periodic film of Zr23GeO48 with 14 Å of vacuum and a dipole correction. It was cut from the crystal's r²SCAN+rVV10 structure (indexed on a cell of 10.068, 5.263 and 5.085 Å at 90.0°, 90.0° and 90.0°), with a face of 5.263 × 10.068 Å at 90.0°. Energies are on a 2×1 k-mesh that is shifted off Γ. Levels are on a 2×2 one with Γ, which can miss a band's edge, and so are HSE06's energies, as differences from r²SCAN+rVV10's. One-shot HSE06 is HSE06's energy and levels on r²SCAN+rVV10's orbitals, without self-consistency. There is no vibrational energy, substrate or electrode. The cell has 24 cation sites, 4 in each layer, so the dopants aren't dilute. At each depth the learned potential PET-MAD, with an electrostatic term of ours, searched their sites and surroundings, from the undoped film's r²SCAN+rVV10 structure. Both faces are grooved, as each outer plane has only half of its cations, in ridges. The layers here are equal groups of cations in order of height, so the top one is the ridge and half of the plane under it, and the second has the rest of that plane and half of the next. The middle has that one's other half, so a dopant there can lie as near a face as one in the second layer. Depths count from halfway up the ridge. The dopants stay in the named layers of cations, or for an anion beside them, and anything that only balances their charge may lie about a layer further. The middle is only 2 layers under a face's, so it isn't the bulk. It is both central layers, which dopants may share, so the sign of the vacuum's step there can depend on which the search took. r²SCAN+rVV10 relaxed the lowest few, with every atom free and steps from PET-MAD, and the other functionals' values are single points on the lowest that keeps the phase, or failing that the lowest. For the solution energy the undoped film takes up 1 cation of rutile GeO2 and gives off 1 cation of monoclinic ZrO2. By our own mark, a doped film keeps its phase if the bonds of the half of its cations that lie furthest from the dopants are, as vectors, within 0.16 Å of the undoped film's on average.", "known_errors": ["r²SCAN+rVV10's segregation energies, against 4 estimated from annealed surfaces (Y in ZrO2 and Al2O3, Ca in MgO and Mg in Al2O3): 143% off on average (our mark is 50%), and 3 are too large in size; 4 of 4 have the right sign. This missed our marks. Their trends across dopants, and the solution energies, are unchecked.", "The crystals' ionisation energies in HSE06, one-shot or self-consistent, against 9 from photoemission on oxides and GaN: 7% off on average (our mark is 10%), and 3 are too large in size; the changes between them are 71% off (mark 50%), and 24 of 27 go the right way. This missed our marks.", "A search with twice the effort, from another seed, found a lower form, by over 0.05 eV a cell, in 3 of 35 of the dopants' depths that keep their phase. The largest gain was 1.05 eV a cell, or 70% of their mean solution energy.", "In PBEsol, Quantum ESPRESSO's energies for each area differ from VASP's by 1.1% on average, in 82 of our bare films.", "On average over the 319 of our bare ZrO2 films that had both, one-shot HSE06 differs from self-consistent HSE06 by 0.2% in the energy for each area, +0.05 eV (+0.6%) in the ionisation energy and +0.12 eV (+2.4%) in the gap.", "A dopant's own empty level may be further off. One-shot gaps are wider than self-consistent ones by 10% in TiO2, 32% in CeO2, and within 5% of them in our other compounds that had both.", "A doped film often has several nearly tied forms, and which is lowest can change the vacuum's step by 1 eV, or as much as its whole size."], "doubts": ["Some of these results are doubtful; see the notes after them."], "thickness_at_the_crystal's_density_nm": 1.53, "segregation_energy_eV_per_Ge": {"about": "The film's energy with the dopants there, over that with them in its middle.", "in the top layer": {"r²SCAN+rVV10": -1.892, "r²SCAN": -1.796, "PBEsol": -1.61, "LDA": -1.788, "one-shot HSE06": -1.791, "methods_agree_on_the_sign": "yes"}, "in the second layer": {"r²SCAN+rVV10": -1.164, "r²SCAN": -1.061, "PBEsol": -1.01, "LDA": -1.181, "one-shot HSE06": -1.1, "methods_agree_on_the_sign": "yes"}}, "about_the_edges": "Against the vacuum beside each face. The film's own edges are its last filled and first empty levels, wherever in the film they lie.", "the_undoped_film's_own_edges_eV": {"r²SCAN+rVV10": {"top": {"ionisation_energy": 7.11, "electron_affinity": 3.35}, "bottom": {"ionisation_energy": 7.11, "electron_affinity": 3.35}, "gap": 3.77}, "one-shot HSE06": {"top": {"ionisation_energy": 7.86, "electron_affinity": 2.93}, "bottom": {"ionisation_energy": 7.86, "electron_affinity": 2.93}, "gap": 4.94}}, "about_the_sites": "Coordinations are Hoppe's effective ones, with their weighted bond lengths, and charges are Bader's.", "with_the_dopants": {"in the top layer": {"search": "PET-MAD relaxed 175 starts, of which 0 left the phase, and r²SCAN+rVV10 relaxed 1. Of PET-MAD's starts, 1 came from the forms that like dopants or hosts take.", "r²SCAN+rVV10_change_in_the_bonds_far_from_them_A": 0.01, "that_change_in_each_layer_from_the_top_A": [0.35, 0.19, 0.05, 0.02, 0.01, 0.0], "solution_energy_eV_per_Ge": {"r²SCAN+rVV10": -0.462, "r²SCAN": -0.414, "PBEsol": -0.369, "LDA": -0.406, "one-shot HSE06": -0.358, "methods_agree_on_the_sign": "yes"}, "change_from_the_undoped_film_in_the_top's_vacuum_over_the_bottom's_eV": {"r²SCAN+rVV10": -1.13, "r²SCAN": -1.14, "PBEsol": -1.05, "LDA": -1.05}, "the_film's_own_edges_eV": {"r²SCAN+rVV10": {"top": {"ionisation_energy": 5.98, "electron_affinity": 2.2}, "bottom": {"ionisation_energy": 7.12, "electron_affinity": 3.33}, "gap": 3.79}, "one-shot HSE06": {"top": {"ionisation_energy": 6.73, "electron_affinity": 1.77}, "bottom": {"ionisation_energy": 7.87, "electron_affinity": 2.91}, "gap": 4.96}}, "r²SCAN+rVV10_sites": [{"what": "Ge", "depth_under_the_top_layer_A": -0.85, "coordination": 4.9, "bond_A": 1.842, "bader_charge_e": 2.45}]}, "in the second layer": {"search": "PET-MAD relaxed 206 starts, of which 0 left the phase, and r²SCAN+rVV10 relaxed 2. Of PET-MAD's starts, 1 came from the forms that like dopants or hosts take. The others ended +0.30 eV from this one.", "r²SCAN+rVV10_change_in_the_bonds_far_from_them_A": 0.03, "that_change_in_each_layer_from_the_top_A": [0.67, 0.41, 0.12, 0.05, 0.02, 0.01], "solution_energy_eV_per_Ge": {"r²SCAN+rVV10": 0.266, "r²SCAN": 0.322, "PBEsol": 0.231, "LDA": 0.201, "one-shot HSE06": 0.332, "methods_agree_on_the_sign": "yes"}, "change_from_the_undoped_film_in_the_top's_vacuum_over_the_bottom's_eV": {"r²SCAN+rVV10": -0.39, "r²SCAN": -0.39, "PBEsol": -0.35, "LDA": -0.36}, "the_film's_own_edges_eV": {"r²SCAN+rVV10": {"top": {"ionisation_energy": 6.73, "electron_affinity": 2.92}, "bottom": {"ionisation_energy": 7.13, "electron_affinity": 3.32}, "gap": 3.81}, "one-shot HSE06": {"top": {"ionisation_energy": 7.48, "electron_affinity": 2.51}, "bottom": {"ionisation_energy": 7.88, "electron_affinity": 2.91}, "gap": 4.97}}, "r²SCAN+rVV10_sites": [{"what": "Ge", "depth_under_the_top_layer_A": 1.49, "coordination": 5.8, "bond_A": 1.889, "bader_charge_e": 2.52}]}, "in the middle": {"search": "PET-MAD relaxed 179 starts, of which 0 left the phase, and r²SCAN+rVV10 relaxed 3. Of PET-MAD's starts, 5 came from the forms that like dopants or hosts take. The others ended +0.00 and +0.05 eV from this one.", "r²SCAN+rVV10_change_in_the_bonds_far_from_them_A": 0.02, "that_change_in_each_layer_from_the_top_A": [0.0, 0.01, 0.04, 0.15, 0.16, 0.09], "solution_energy_eV_per_Ge": {"r²SCAN+rVV10": 1.43, "r²SCAN": 1.382, "PBEsol": 1.241, "LDA": 1.381, "one-shot HSE06": 1.433, "methods_agree_on_the_sign": "yes"}, "change_from_the_undoped_film_in_the_top's_vacuum_over_the_bottom's_eV": {"r²SCAN+rVV10": 0.01, "r²SCAN": 0.01, "PBEsol": 0.01, "LDA": 0.01}, "the_film's_own_edges_eV": {"r²SCAN+rVV10": {"top": {"ionisation_energy": 7.12, "electron_affinity": 3.58}, "bottom": {"ionisation_energy": 7.11, "electron_affinity": 3.57}, "gap": 3.54}, "one-shot HSE06": {"top": {"ionisation_energy": 7.87, "electron_affinity": 3.18}, "bottom": {"ionisation_energy": 7.86, "electron_affinity": 3.17}, "gap": 4.69}}, "r²SCAN+rVV10_sites": [{"what": "Ge", "depth_under_the_top_layer_A": 8.43, "coordination": 5.6, "bond_A": 1.936, "bader_charge_e": 2.47}]}}, "r²SCAN+rVV10_structure_with_the_dopants_in_the_top_layer": {"cell_A": [[5.263, 0.0, 0.0], [0.0, 10.068, 0.0], [0.0, 0.0, 29.9]], "fractional_positions": {"O": "0.3647 0.7351 0.7662; 0.8375 0.8090 0.7607; 0.2632 0.9740 0.7227; 0.2377 0.4813 0.7217; 0.7222 0.0222 0.7215; 0.7526 0.5249 0.7213; 0.1206 0.7118 0.6873; 0.6111 0.7947 0.6839; 0.1264 0.2103 0.6639; 0.6296 0.2941 0.6617; 0.2668 0.9797 0.6361; 0.7505 0.0279 0.6355; 0.7697 0.5242 0.6354; 0.2479 0.4755 0.6352; 0.8982 0.8005 0.6087; 0.3959 0.6998 0.6078; 0.3869 0.2081 0.5757; 0.8870 0.2919 0.5747; 0.2488 0.9775 0.5515; 0.7496 0.5224 0.5510; 0.7701 0.0242 0.5508; 0.2713 0.4757 0.5504; 0.6288 0.7931 0.5271; 0.1279 0.7068 0.5262; 0.1331 0.2089 0.4897; 0.6325 0.2906 0.4896; 0.2710 0.9767 0.4667; 0.7706 0.5233 0.4664; 0.7483 0.0228 0.4659; 0.2484 0.4773 0.4656; 0.8849 0.7918 0.4428; 0.3854 0.7085 0.4426; 0.8878 0.2940 0.4043; 0.3875 0.2059 0.4041; 0.2443 0.9752 0.3822; 0.7444 0.5249 0.3821; 0.7704 0.0227 0.3809; 0.2704 0.4775 0.3808; 0.1182 0.7082 0.3562; 0.6183 0.7921 0.3562; 0.7023 0.2546 0.3168; 0.2024 0.2457 0.3167; 0.2141 0.9874 0.2969; 0.7140 0.5129 0.2969; 0.7343 0.0020 0.2937; 0.2342 0.4983 0.2936; 0.7914 0.2918 0.2338; 0.2914 0.2082 0.2338", "Zr": "0.0367 0.6465 0.7495; 0.9757 0.9022 0.6804; 0.4762 0.5993 0.6784; 0.9773 0.3945 0.6781; 0.4759 0.1139 0.6766; 0.0417 0.1154 0.5936; 0.5453 0.8785 0.5934; 0.5445 0.3848 0.5934; 0.0438 0.6225 0.5918; 0.4766 0.1129 0.5094; 0.9769 0.3868 0.5090; 0.9751 0.8857 0.5080; 0.4761 0.6150 0.5078; 0.0440 0.1216 0.4247; 0.5437 0.3785 0.4246; 0.5420 0.8837 0.4233; 0.0419 0.6167 0.4232; 0.9696 0.8900 0.3390; 0.4696 0.6103 0.3390; 0.4715 0.0888 0.3358; 0.9716 0.4115 0.3357; 0.9792 0.1536 0.2666; 0.4791 0.3466 0.2665", "Ge": "0.5332 0.8675 0.7391"}}, "notes_on_the_results": {"doubts": ["With the host's own atoms put back, the film with the dopants in the second layer relaxes in PET-MAD to 1.26 eV over the undoped film, so its values probably include a lasting rearrangement of the host."]}, "run_times": ["a crystal's r²SCAN+rVV10 relaxation in VASP, with steps from PET-MAD, 2 runs (12 to 24 atoms): 274 to 554 s each on 16 vCPUs (AMD EPYC).", "a search of the faces with the learned potential PET-MAD, 6 runs (72 atoms): 166 to 593 s each on 16 vCPUs (AMD EPYC, Intel Xeon).", "a film's r²SCAN+rVV10 relaxation in VASP, with steps from PET-MAD, 13 runs (72 atoms): 824 to 1,923 s each on 16 vCPUs (AMD EPYC, Intel Xeon).", "relaxations with the learned potential PET-MAD, 4 runs (72 atoms): 52 to 106 s each on 8 vCPUs (AMD EPYC, Intel Xeon).", "a search of the dopants' sites with the learned potential PET-MAD, 6 runs (72 atoms): 112 to 179 s each on 32 vCPUs (Intel Xeon).", "a search of the dopants' sites with the learned potential PET-MAD, 3 runs (72 atoms): 19 to 63 s each on 8 vCPUs (Intel Xeon).", "a film's single points in VASP, in r²SCAN+rVV10, r²SCAN, PBEsol and the LDA, with Bader's charges by critic2, 4 runs (72 atoms): 1,736 to 2,532 s each on 16 vCPUs (AMD EPYC, Intel Xeon).", "a film's one-shot HSE06 single point in VASP, after one in r²SCAN+rVV10, 4 runs (72 atoms): 1,267 to 1,803 s each on 32 vCPUs (AMD EPYC, Intel Xeon).", "a crystal's single points in VASP, in r²SCAN+rVV10, r²SCAN, PBEsol and the LDA, with Bader's charges by critic2, 2 runs (6 to 24 atoms): 253 to 323 s each on 8 vCPUs (AMD EPYC, Intel Xeon).", "a crystal's one-shot HSE06 single point in VASP, after one in r²SCAN+rVV10 (24 atoms): 269 s on 16 vCPUs (AMD EPYC).", "a crystal's r²SCAN+rVV10 relaxation in VASP, with steps from PET-MAD (6 atoms): 334 s on 8 vCPUs (AMD EPYC).", "a crystal's one-shot HSE06 single point in VASP, after one in r²SCAN+rVV10, 2 runs (6 to 12 atoms): 197 to 269 s each on 8 vCPUs (AMD EPYC).", "a crystal's single points in VASP, in r²SCAN+rVV10, r²SCAN, PBEsol and the LDA, with Bader's charges by critic2 (12 atoms): 179 s on 16 vCPUs (AMD EPYC)."]}